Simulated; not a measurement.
{"formula": "Bi3Al5O12", "space_group": "Ia-3d", "property": "point defect", "of": {"defect": "interstitial H"}, "method": {"name": "r²SCAN supercell at one k-point, searched from several starting structures in PBEsol, corrected for its size, and set against HSE06's band edges", "program": "VASP 6.6.1, with our DFT code for the band edges and the permittivity, and pydefect 0.10.1 for the correction", "known_error": "Hydrogen's levels were 0.07 eV from measured ones on average in eight semiconductors, though in wide gaps it came out deep where a shallow state is also seen; formation energies were 0.5 eV off for Schottky and Frenkel pairs, nearly all in halides, and a like calculation of neutral oxygen vacancies was 0.8 eV off."}, "notes": ["Charges from +1 to −1 were calculated, in a supercell of 80 atoms whose images lie 10.6 Å apart. There, at one mean-value k-point, away from Γ, VASP relaxed nine defect structures with PBEsol, and then, with r²SCAN, the best at each charge that the defect held. A relaxation stops, often at its first step in the second functional, once it is predicted to gain under 4 meV more in the first or 8 meV in the second, and that gain is counted. One that runs out of steps may have up to 50 meV left. The size correction (after Kumagai and Oba) uses a static permittivity of 35.", "Only its likeliest places were calculated, so a lower one may have been missed. Only the nearest neighbours are listed, so longer bonds may be left out. In such a compound of Bi, HSE06's gap may be too wide as well as too narrow, and the levels' depths err with it. The edges' error also passes into the formation energies of charged states, and of those with a shallow or localised carrier.", "The remaining notes are on the crystal's structure and ground state.", "With spin–orbit coupling a gap in r²SCAN is usually too narrow, so it needn't be nearer the real one than the gap without."], "caution": "Some of these results are doubtful; see the notes after them.", "values": {"host_band_gap_eV": 4.36, "stable_charges": [1, -1], "transition_levels": [{"charges": "+1/-1", "above_valence_band_eV": 2.88, "below_conduction_band_eV": 1.49}], "formation_energy_with_fermi_level_at_valence_band_top_eV": {"+1": -1.09, "-1": 4.66}, "formation_energy_with_fermi_level_in_mid_gap_eV": 1.09, "growth_for_these_energies": {"favours_the_defect": "most", "chemical_potentials_from_elements_at_0_K_eV": {"H": -0.71}, "in_equilibrium_with": ["H₂ gas at 1000 K and 1 bar"]}}, "structure": {"cell": {"a": 12.269}, "sites": [["Bi", "24c", 0.125, 0, 0.25], ["Al", "16a", 0, 0, 0], ["Al", "24d", 0.375, 0, 0.25], ["O", "96h", 0.0343, 0.0464, 0.6468]], "relaxed_in": "r²SCAN", "starting_structure": "a calculated one from the Alexandria database"}, "ground_state": {"method": "r²SCAN", "program": "our DFT code", "energy_above_hull_meV_per_atom": 59, "magnetic_order": "none"}, "notes_on_the_results": {"notes": ["Aligned by the mean electrostatic potential, HSE06's valence-band top lies 0.57 eV below r²SCAN's, and its conduction-band bottom 0.14 eV above r²SCAN's, whose gap is 3.65 eV with the supercell's settings. These values leave out spin–orbit coupling, which narrows the ground state's gap by 0.53 eV. Unless it is said below, a deep level stays put while those edges move, so its depth changes by that edge's shift.", "The level (+1/−1) takes more than one electron at once (negative U), and there the charge 0 lies 0.64 eV higher with its electron self-trapped (and its self-interaction taken out).", "At a charge of +1, it has 1 O at 1.03 Å. At a charge of −1, it has 3 Bi at 2.02 Å and 6 O at 2.31 Å.", "These further numbers aren't settled. The distortion that traps the electron costs 1.31 eV, so that its light would peak at 2.20 eV.", "With the Fermi level at the valence-band top, the formation energy is 2.42 eV at a charge of 0. By these runs that charge is never stable.", "H₂ is taken as no richer than at 1000 K and 1 bar, and all else is at 0 K. Steam and hydrogen's other gaseous compounds are counted only as solids at 0 K, so in a crystal that hydrogen reduces easily the true formation energy is higher. With the Fermi level less than 1.09 eV above the valence-band top its energy is below zero, so it would form until it had pushed the Fermi level back.", "The remaining notes are on the crystal's structure and ground state.", "The ground state's band edges weren't searched for again with spin–orbit coupling, so its gap with that may be too wide.", "Without spin–orbit coupling, a wide gap in r²SCAN of an oxide of Bi is typically within about 10% of the measured edge of absorption."]}, "run_times": {"this_property": ["Our DFT code, r²SCAN single point (80 atoms, 3×3×3 k-mesh): 10 s on 16 vCPUs (AMD EPYC).", "Our DFT code, HSE06 single point (80 atoms, 2×2×2 k-mesh): 2.2 min on 32 vCPUs (AMD EPYC).", "Our DFT code, r²SCAN single point with band energies (80 atoms, 3×3×3 k-mesh, bands at 4 k-points): 12 s on 16 vCPUs (AMD EPYC).", "Our DFT code, r²SCAN DFPT Γ-point phonons, permittivity and Born charges with their ground state (80 atoms, 3×3×3 k-mesh, further k-points of its own for the field's response): 4.6 min on 16 vCPUs (AMD EPYC).", "pydefect, finite-size charge corrections, 15 runs: 2 to 4 s each on 4 vCPUs, summing to 34 s.", "Its runs, timed or not, include those on the perfect crystal, and any on an element, but not those behind its hull of competing phases."]}}